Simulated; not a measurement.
{"subject": "Si₃Ge with Sn on 4.17% of the Si sites (1.5×10²¹ cm⁻³)", "series": ["Dopants on 4.17% of the Si sites of Si₃Ge (1.5×10²¹ cm⁻³)", "Sn on Si in Si₃Ge"], "host": {"name": "Si₃Ge", "space_group": "P-4m2", "conventional_vectors_ang": {"a": [0.0, -3.886, 0.0], "b": [3.886, 0.0, 0.0], "c": [0.0, 0.0, 5.493]}, "about": "Its lattice was relaxed beforehand in our DFT code, with r²SCAN. It's an ordered model of an alloy whose real crystals are usually disordered.", "conduction_edge_at": "M", "valence_edge_at": "Γ"}, "cell": {"about": "One neutral dopant in a periodic cell with the undoped lattice, so the dopants form an ordered array, all of them substitutional, with no pairs, clusters or compensating defects. It doesn't show whether so much can be dissolved, or how much of it would be active in a real sample. In particular, one neutral dopant can't form a negative DX centre by taking another's electron.", "formula": "Ge8Si23Sn", "nearest_dopants_apart_ang": 9.5, "vectors_ang": [[0.0, 7.771, 5.493], [7.771, 0.0, -5.493], [0.0, 7.771, -5.493]]}, "structure": {"method": "r²SCAN in VASP 6.6.1 (our patched build), on a k-mesh of 3×3×3, through Γ, with our own optimiser. PBEsol first relaxed 12 starts with no symmetry in a cell of 64 atoms: the dopant on each of the 2 distinct sites, and on the best one or two, with its neighbours moved out or in, with a bond broken in either of two ways, and shaken. r²SCAN then relaxed the lowest few there, each with the symmetry that it nearly had, and the best once more with no symmetry and a bond stretched. The lowest, and up to three others that might be lower at this concentration, were then relaxed in this cell. A form with less symmetry is taken only if it's lower by about 0.03 eV. In r²SCAN, a dopant whose valence differs from the replaced atom's began with a moment, and unless one is given lost it, or was lower without it. A hybrid's own relaxation, which wasn't run, might trap a carrier that this leaves free.", "site": "Si 2g, beside 2 Si and 2 Ge", "point_group": "mm2", "keeps_the_site's_symmetry": true, "dopant's_move_ang": 0.0, "bonds_ang": ["Si 2.532", "Si 2.532", "Ge 2.562", "Ge 2.562"], "the_replaced_atom's_bonds_ang": ["Si 2.362", "Si 2.362", "Ge 2.396", "Ge 2.396"], "atoms_near_the_dopant_ang": ["Sn 0.000 0.000 0.000", "Si 2.083 0.000 1.440", "Si -2.083 0.000 1.440", "Ge 0.000 -2.079 -1.497", "Ge 0.000 2.079 -1.497", "Si -1.964 1.958 2.715", "Si 1.964 1.958 2.715", "Si -1.964 -1.958 2.715", "Si 1.964 -1.958 2.715", "Si 0.000 3.922 0.000", "Si 0.000 -3.922 0.000", "Si 3.925 0.000 0.001", "Si -3.925 0.000 0.001", "Si -1.959 -1.961 -2.830", "Si 1.959 -1.961 -2.830", "Si -1.959 1.961 -2.830", "Si 1.959 1.961 -2.830"], "other_forms": [{"energy_over_it_eV": 0.09, "site": "Si 1c, beside 4 Si", "point_group": "-42m", "keeps_the_site's_symmetry": true, "dopant's_move_ang": 0.0, "bonds_ang": ["Si 2.531", "Si 2.531", "Si 2.531", "Si 2.531"]}], "notes": ["Another site or form lies close, and the other methods might prefer it."]}, "lattice_strain": {"method": "r²SCAN in VASP 6.6.1 (our patched build): the doped cell's stress, less the undoped cell's and corrected for the plane waves' cutoff and the forces left on its atoms, over the host's stiffness. This is the strain that would free the cell, to first order, averaged over the dopant's orientations. It includes the free carriers' own effect. The bands below are at the undoped lattice, and the gap's further change is the undoped host's under this strain, in r²SCAN.", "known_error": "Against measured lattices, for 17 dopants in Si, Ge, diamond, GaAs, GaSb and two oxides, the median error in the strain over the dopants' density was 0.25 Å³, or 9%, with every sign right, which passed our check. In those oxides, Nb's in SrTiO₃ was 1% too large, and Sn's in In₂O₃ 37% too small. It has no layered host.", "mean_linear_strain_percent": 0.614, "by_axis_percent": {"across c": 0.613, "along c": 0.615}, "linear_strain_over_the_dopants'_density_ang3": 4.07, "gap's_further_change_eV": 0.037}, "bands": {"method": "Each method is a self-consistent run in VASP 6.6.1 (our patched build) on the structure above, with a Gaussian smearing of 0.08 eV and no spin–orbit coupling. Our own script unfolds its orbitals by projecting them on the host's Bloch states. A doped cell's band edge is where most of the weight of the host's edge state has gone, so the dopant's own states may lie in the gap beyond it. Where the dopant splits degenerate states, an edge or valley is the mean of those that fold onto one k-point of the cell. Changes are from the same cell with no dopant, and an edge's own shift is against the mean potential at the cores of the host's atoms beyond the dopant's neighbours. A share on an atom is that of the weight within all the atoms' spheres. Carriers count as free where over half of their orbital (or 35%, if that gives a whole number of them) lies on the host's few states nearest the edge, or nearly all on its nearest dozen, and the edge itself holds some. Two filled orbitals that share one such state evenly count as one. The plane waves reach 330 eV, with the PAW files Ge_GW, Si_GW and Sn_d.", "known_error": "For 11 isovalent dopants in tetrahedral hosts and In₂O₃, HSE06's change of gap, with the lattice free, always had the measured sign, and a median error of 0.02 eV, or 18% (15 to 34% in the meta-GGAs). It missed our check on the differences between one host's dopants. In our tests on F in ZnO and Al in Si, a cutoff of 620 eV with finer grids moved the meta-GGAs' change of gap, Fermi level and mass by at most 1%. For Al in 54 atoms of Si, a finer k-mesh moved HSE06's by 3%, 1% and under 1%. The array's shape matters. For 147 dopants in two shapes of cell, scaled to one concentration, r²SCAN's change of gap differed by a median of 0.012 eV (28% of it), and for one in ten by over 0.04 eV, or more than its own size.", "HSE06, a screened hybrid": {"k_mesh": "2×2×2, shifted off Γ", "spin": "It was run without spin.", "outcome": "It gives no free carriers.", "undoped_gap_eV": 0.905, "gap_change_eV": -0.073, "conduction_edge": {"shift_eV": -0.008, "weight_kept_percent": 98, "on_the_dopant_percent": 3.2}, "valence_edge": {"shift_eV": 0.066, "weight_kept_percent": 96, "on_the_dopant_percent": 6.9}, "gap_between_the_cell's_filled_and_empty_bands_at_the_k_points_run_eV": 0.821, "next_valleys": [{"band": "conduction", "at": "0.33 of the way from Γ to Z", "from_the_edge_when_undoped_eV": 0.18, "change_eV": 0.008}], "conduction_band_at_the_level_that_one_electron_for_each_dopant_would_reach": {"slope_over_the_undoped_band's": 1.0, "at_each_pair_of_k_points": [1.0, 0.99, 1.01, 1.0], "with_only_the_seven_nearest_put_down_to_the_array": 1.0, "with_the_array's_own_slowing": 0.99, "weight_kept_percent": 97, "on_the_dopant_percent": 4.1, "mostly_in_its_shell": "p", "on_the_replaced_atom_when_undoped_percent": 3.0}}, "r²SCAN, a meta-GGA": {"k_mesh": "6×6×6, shifted off Γ", "spin": "It was run without spin.", "outcome": "It gives no free carriers.", "undoped_gap_eV": 0.553, "gap_change_eV": -0.063, "conduction_edge": {"shift_eV": -0.002, "weight_kept_percent": 97, "on_the_dopant_percent": 2.9}, "valence_edge": {"shift_eV": 0.061, "weight_kept_percent": 96, "on_the_dopant_percent": 6.9}, "gap_between_the_cell's_filled_and_empty_bands_at_the_k_points_run_eV": 0.479, "next_valleys": [{"band": "conduction", "at": "0.33 of the way from Γ to Z", "from_the_edge_when_undoped_eV": 0.189, "change_eV": 0.005}], "conduction_band_at_the_level_that_one_electron_for_each_dopant_would_reach": {"slope_over_the_undoped_band's": 1.0, "at_each_pair_of_k_points": [1.0, 0.99, 1.01, 1.0], "with_only_the_seven_nearest_put_down_to_the_array": 1.0, "with_the_array's_own_slowing": 0.99, "weight_kept_percent": 97, "on_the_dopant_percent": 4.0, "mostly_in_its_shell": "p", "on_the_replaced_atom_when_undoped_percent": 3.0}}, "TASK, a meta-GGA made for band gaps": {"k_mesh": "6×6×6, shifted off Γ", "spin": "It was run without spin.", "outcome": "It gives no free carriers.", "undoped_gap_eV": 0.756, "gap_change_eV": -0.066, "conduction_edge": {"shift_eV": 0.001, "weight_kept_percent": 98, "on_the_dopant_percent": 3.0}, "valence_edge": {"shift_eV": 0.067, "weight_kept_percent": 96, "on_the_dopant_percent": 6.8}, "gap_between_the_cell's_filled_and_empty_bands_at_the_k_points_run_eV": 0.68, "next_valleys": [{"band": "conduction", "at": "0.33 of the way from Γ to Z", "from_the_edge_when_undoped_eV": 0.254, "change_eV": 0.001}], "conduction_band_at_the_level_that_one_electron_for_each_dopant_would_reach": {"slope_over_the_undoped_band's": 1.0, "at_each_pair_of_k_points": [0.99, 0.99, 1.01, 1.0], "with_only_the_seven_nearest_put_down_to_the_array": 0.99, "with_the_array's_own_slowing": 0.99, "weight_kept_percent": 97, "on_the_dopant_percent": 3.9, "mostly_in_its_shell": "p", "on_the_replaced_atom_when_undoped_percent": 3.0}}, "LAK, a meta-GGA made for gaps and bonding": {"k_mesh": "6×6×6, shifted off Γ", "spin": "It was run without spin.", "outcome": "It gives no free carriers.", "undoped_gap_eV": 0.929, "gap_change_eV": -0.082, "conduction_edge": {"shift_eV": -0.005, "weight_kept_percent": 98, "on_the_dopant_percent": 3.4}, "valence_edge": {"shift_eV": 0.076, "weight_kept_percent": 95, "on_the_dopant_percent": 7.5}, "gap_between_the_cell's_filled_and_empty_bands_at_the_k_points_run_eV": 0.832, "next_valleys": [{"band": "conduction", "at": "0.33 of the way from Γ to Z", "from_the_edge_when_undoped_eV": 0.156, "change_eV": 0.009}], "conduction_band_at_the_level_that_one_electron_for_each_dopant_would_reach": {"slope_over_the_undoped_band's": 1.0, "at_each_pair_of_k_points": [1.0, 1.0, 1.01, 1.0], "with_only_the_seven_nearest_put_down_to_the_array": 1.0, "with_the_array's_own_slowing": 0.99, "weight_kept_percent": 97, "on_the_dopant_percent": 3.9, "mostly_in_its_shell": "p", "on_the_replaced_atom_when_undoped_percent": 3.0}}, "agreement": "The methods agree on the number of free carriers. At the undoped lattice the gap narrows in HSE06, r²SCAN, TASK and LAK."}, "run_times": ["PBEsol relaxation of a doped cell in VASP, 12 runs (64 atoms): 159 to 543 s each on 8 vCPUs (AMD EPYC, Intel Xeon).", "r²SCAN relaxation of a doped cell in VASP, 2 runs (64 atoms): 331 to 490 s each on 16 vCPUs (AMD EPYC, Intel Xeon).", "r²SCAN relaxation of a doped cell in VASP (64 atoms): 779 s on 32 vCPUs (AMD EPYC).", "r²SCAN relaxation of a doped cell in VASP, 2 runs (32 atoms): 224 to 266 s each on 8 vCPUs (AMD EPYC).", "r²SCAN stress of the doped cell in VASP (32 atoms): 595 s on 16 vCPUs (AMD EPYC).", "r²SCAN stress of the undoped cell in VASP (32 atoms): 697 s on 8 vCPUs (AMD EPYC).", "r²SCAN bands of the doped cell in VASP (32 atoms): 470 s on 16 vCPUs (AMD EPYC).", "r²SCAN bands of the undoped cell in VASP (32 atoms): 266 s on 16 vCPUs (AMD EPYC).", "TASK bands of the doped cell in VASP (32 atoms): 393 s on 16 vCPUs (AMD EPYC).", "TASK bands of the undoped cell in VASP (32 atoms): 283 s on 16 vCPUs (Intel Xeon).", "LAK bands of the doped cell in VASP (32 atoms): 633 s on 16 vCPUs (AMD EPYC).", "LAK bands of the undoped cell in VASP (32 atoms): 211 s on 16 vCPUs (Intel Xeon).", "HSE06 bands of the doped cell in VASP (32 atoms): 596 s on 16 vCPUs (AMD EPYC).", "HSE06 bands of the undoped cell in VASP (32 atoms): 631 s on 16 vCPUs (AMD EPYC)."]}